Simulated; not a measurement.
{"formula": "Ti6MoFe5", "space_group": "Immm", "property": "Bader charges", "method": {"name": "r²SCAN, with Bader's analysis of the density", "program": "our DFT code", "known_error": "In our tests on over 100 crystals, our DFT code's and VASP's mean charges of an element differed by 0.01 e in the median, and by about 0.3 e at most, in perchlorates, where our DFT code's match a calculation with all the electrons."}, "notes": ["A Bader charge is not an oxidation state: in a salt it's usually smaller, and in an alloy it also counts how the atoms share the space.", "Our own script averages the atoms' charges, and gives any maximum of the density on a bond between two like atoms of a non-metal or metalloid to those atoms.", "Electrons between the atoms, as in an electride, count as an atom's unless the density has a maximum there.", "The remaining notes are on the crystal's structure and ground state.", "r²SCAN puts the magnetic metals Cr, Fe and Co too low in energy beside many of their compounds, so one that has been made can seem unstable, most of all where that element is among its competing phases.", "r²SCAN can give a metal moments that are too large, or that the real one lacks, and can choose the wrong order."], "structure": {"cell": {"a": 4.247, "b": 6.059, "c": 12.732}, "sites": [["Ti", "4g", 0, 0.2557, 0], ["Ti", "8l", 0, 0.2469, 0.3311], ["Mo", "2b", 0, 0.5, 0.5], ["Fe", "2c", 0.5, 0.5, 0], ["Fe", "4i", 0, 0, 0.1681], ["Fe", "4j", 0.5, 0, 0.3326]], "relaxed_in": "r²SCAN", "starting_structure": "a guess, made by putting other elements into a known structure and scaling its cell"}, "values": {"mean_charges_e": {"Ti": 1.19, "Mo": -1.12, "Fe": -1.21}, "mean_basin_volumes_Å3": {"Ti": 10.1, "Mo": 19.7, "Fe": 16.8}}, "ground_state": {"method": "r²SCAN", "program": "our DFT code", "energy_above_hull_meV_per_atom": 52, "magnetic_order": "ferrimagnetic"}, "run_times": {"this_property": ["Our DFT code, r²SCAN single point with Bader charges (12 atoms, 540 k-points, spin-polarised): 47 s on 16 vCPUs (AMD EPYC)."]}}